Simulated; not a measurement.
{"formula": "C13H20O5", "space_group": "P2_1", "property": "refractive index and optical absorption", "method": {"name": "r²SCAN+rVV10 by independent particles, moved to HSE06's gap, without excitons, local fields, phonons or spin–orbit coupling", "program": "dft", "known_error": "In our tests on three crystals of molecules or rare-gas atoms the refractive index was 6 to 9% too high, partly because their relaxed cells are denser than the measured ones."}, "notes": ["The onsets rest on HSE06's gap, which is too narrow in such crystals, and leave out excitons, which lower a real edge and so take back much of that error, or reverse it. In our two tests, that gap lay 0.3 and 0.4 eV above the measured edge of absorption.", "Coordinates of k are in the reciprocal axes of the conventional cell.", "The remaining notes are on the crystal's structure and ground state.", "In a crystal of molecules, the gap in r²SCAN+rVV10 was typically 35 to 45% narrower than by G₀W₀ in our tests."], "values": {"refractive_index_at_long_wavelengths": 1.59, "electronic_permittivity": 2.53, "refractive_index_at_589_nm": 1.6, "refractive_index_at_589_nm_by_polarisation": {"along b": 1.58, "at 45° from c": 1.59, "at 38° from a": 1.63}, "birefringence_at_long_wavelengths": 0.051, "birefringence_at_589_nm": 0.054, "abbe_number": 71, "onset_of_direct_absorption_at_1_per_μm_eV": 6.42, "onset_above_band_gap_eV": 0.03, "onset_of_direct_absorption_at_10_per_μm_eV": 7.4, "direct_absorption_at_589_nm_per_μm": 0, "efficiency_of_an_ideal_solar_cell_0.5_μm_thick_by_direct_absorption_percent": 0.0}, "structure": {"cell": {"a": 9.088, "b": 7.203, "c": 9.281, "beta": 97.05}, "sites": [["C", "2a", 0.0242, 0.0105, 0.3168], ["C", "2a", 0.0269, 0.8364, 0.072], ["C", "2a", 0.1125, 0.9373, 0.1982], ["C", "2a", 0.1394, 0.5, 0.7354], ["C", "2a", 0.129, 0.1509, 0.6839], ["C", "2a", 0.1835, 0.3045, 0.7886], ["C", "2a", 0.2535, 0.446, 0.2576], ["C", "2a", 0.3406, 0.6797, 0.6806], ["C", "2a", 0.3502, 0.2809, 0.8348], ["C", "2a", 0.3727, 0.3107, 0.3133], ["C", "2a", 0.389, 0.7943, 0.5578], ["C", "2a", 0.441, 0.454, 0.8823], ["C", "2a", 0.4736, 0.5727, 0.7548], ["H", "2a", 0.0087, 0.1498, 0.658], ["H", "2a", 0.0477, 0.932, 0.4178], ["H", "2a", 0.0528, 0.1553, 0.3413], ["H", "2a", 0.1617, 0.5917, 0.8292], ["H", "2a", 0.163, 0.0166, 0.7312], ["H", "2a", 0.1683, 0.0496, 0.1475], ["H", "2a", 0.1777, 0.17, 0.5831], ["H", "2a", 0.1594, 0.375, 0.1975], ["H", "2a", 0.2007, 0.8423, 0.2422], ["H", "2a", 0.2172, 0.5193, 0.3498], ["H", "2a", 0.3032, 0.7745, 0.7616], ["H", "2a", 0.2987, 0.8831, 0.5094], ["H", "2a", 0.2981, 0.545, 0.1851], ["H", "2a", 0.3353, 0.2122, 0.3929], ["H", "2a", 0.3603, 0.1806, 0.9236], ["H", "2a", 0.3874, 0.5375, 0.9597], ["H", "2a", 0.3984, 0.2149, 0.7452], ["H", "2a", 0.425, 0.7027, 0.4744], ["H", "2a", 0.4525, 0.909, 0.0603], ["H", "2a", 0.4837, 0.983, 0.327], ["O", "2a", 0.1129, 0.2804, 0.9222], ["O", "2a", 0.0818, 0.8048, 0.9616], ["O", "2a", 0.2225, 0.5618, 0.6239], ["O", "2a", 0.4154, 0.2075, 0.1961], ["O", "2a", 0.4933, 0.4133, 0.3844]], "relaxed_in": "r²SCAN+rVV10", "starting_structure": "a measured one from the Crystallography Open Database"}, "ground_state": {"method": "r²SCAN+rVV10", "program": "dft", "energy_above_hull_meV_per_atom": 170, "magnetic_order": "none"}, "notes_on_the_results": {"notes": ["Every transition is moved up by 1.30 eV, which makes the least direct gap 6.42 eV, as in HSE06. The band gap in HSE06 is 6.40 eV, and without phonons nothing is absorbed between the two.", "The transition across r²SCAN+rVV10's least direct gap, at a point near k = (0.07, 0, −0.19), is weak: its Kane energy 2|p|²/m is 0.05 eV, as a mean over polarisations. The first transition at that point whose mean Kane energy is 1 eV or more lies 1.62 eV higher.", "Up to 13 eV, the mean ε₂, smoothed by 0.1 eV, has a peak of 0.93 at 7.9 eV.", "The remaining notes are on the crystal's structure and ground state.", "Its volume ends 6% smaller than in the measured structure from which it began. The calculation leaves out thermal and zero-point expansion."]}, "run_times": {"this_property": ["HSE06 single point with band energies (76 atoms, 12 k-points, bands at 7 k-points): 54 s on 16 vCPUs (Intel Xeon).", "r²SCAN+rVV10 single point with independent-particle optics (76 atoms, 32 k-points, 16-point k-mesh for the optics, 264 bands, k·p interpolation between the k-points): 1.8 min on 16 vCPUs (Intel Xeon).", "r²SCAN+rVV10 single point with independent-particle optics (76 atoms, 32 k-points, 1 k-point for the optics, 114 empty bands): 73 s on 16 vCPUs (Intel Xeon).", "Together these used 62 vCPU-minutes."]}}